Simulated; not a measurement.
{"formula": "CuAgAu6", "space_group": "P4/mmm", "property": "Bader charges", "method": {"name": "r²SCAN, with Bader's analysis of the density", "program": "our DFT code", "known_error": "In our tests on over 100 crystals, our DFT code's and VASP's mean charges of an element differed by 0.01 e in the median, and by about 0.3 e at most, in perchlorates, where our DFT code's match a calculation with all the electrons."}, "notes": ["A Bader charge is not an oxidation state: in a salt it's usually smaller, and in an alloy it also counts how the atoms share the space.", "Our own script averages the atoms' charges, and gives any maximum of the density on a bond between two like atoms of a non-metal or metalloid to those atoms.", "Electrons between the atoms, as in an electride, count as an atom's unless the density has a maximum there.", "The values leave out spin–orbit coupling."], "structure": {"cell": {"a": 4.099, "c": 7.988}, "sites": [["Cu", "1a", 0, 0, 0], ["Ag", "1b", 0, 0, 0.5], ["Au", "1c", 0.5, 0.5, 0], ["Au", "1d", 0.5, 0.5, 0.5], ["Au", "4i", 0, 0.5, 0.2412]], "relaxed_in": "r²SCAN", "starting_structure": "a calculated one from the Alexandria database"}, "values": {"mean_charges_e": {"Cu": 0.43, "Ag": 0.29, "Au": -0.12}, "mean_basin_volumes_Å3": {"Cu": 11.5, "Ag": 15.1, "Au": 17.9}}, "ground_state": {"method": "r²SCAN", "program": "our DFT code", "energy_above_hull_meV_per_atom": 9, "magnetic_order": "none"}, "run_times": {"this_property": ["Our DFT code, r²SCAN single point with Bader charges (8 atoms, 648 k-points): 26 s on 4 vCPUs (AMD EPYC)."]}}